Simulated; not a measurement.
{"formula": "Sr2Ir3AgSn4", "space_group": "P-4m2", "property": "relaxed structure and formation energy", "method": {"name": "r²SCAN", "program": "our DFT code", "known_error": "On alloys and other crystals with few anions or none in our tests, it missed measured formation enthalpies by 0.05 eV per atom and volumes by 1.5% on average. Its competing phases and elements may have used any of our builds. Put on one zero, their energies agreed within 0.13 meV per atom in nine of ten, but about one magnetic run in fifty ended in another state."}, "notes": ["A learned potential took the relaxation's first steps, and DFT finished it. No distortion of lower symmetry was looked for, except any that an order of spins or orbitals brings, so the crystal may be unstable against one.", "The values with spin–orbit coupling rest on a further run, with no atom moved. All the others leave it out. In our tests on six compounds, our DFT code and VASP differed by 0.01 eV per atom on average in the coupling's effect on the formation energy.", "The hull is built from a list of measured and predicted phases of these elements, in the same method. Most of those were relaxed by a learned potential and then loosely by DFT, which in a few left the potential's cell as it was.", "In our tests the cohesive energies of 22 transition metals missed by 0.4 eV per atom on average, and a compound carries its elements' errors in proportion.", "The states at the Fermi level are averaged over about 0.1 eV.", "A label such as Ir1 counts that element's sites, in the structure's order.", "The formation energy is relative to fcc Sr (ferromagnetic in r²SCAN, unlike the real metal; the moments lower that metal by about 8 meV per Sr atom), fcc Ir, fcc Ag and grey Sn.", "Our list of phases has no other structure of this formula, so none was compared.", "r²SCAN puts grey tin, the reference for Sn, about 0.1 eV per atom too far below white tin, the metal (against the real difference in Mehl et al., arXiv:2010.07168). So a metal's formation energy can be about 0.1 eV too high for each Sn atom, as our fit to measured intermetallics also finds, with a wide scatter. That changes its energy above the hull only where elemental Sn is a competing phase."], "structure": {"cell": {"a": 4.621, "c": 10.761}, "sites": [["Sr", "2g", 0, 0.5, 0.25], ["Ir", "1a", 0, 0, 0], ["Ir", "2g", 0, 0.5, 0.6257], ["Ag", "1b", 0.5, 0.5, 0], ["Sn", "1c", 0.5, 0.5, 0.5], ["Sn", "1d", 0, 0, 0.5], ["Sn", "2g", 0, 0.5, 0.8686]], "relaxed_in": "r²SCAN", "before_relaxation": {"source": "a calculated one from the Alexandria database", "space_group": "P-4m2", "cell": {"a": 4.669, "c": 10.788}, "sites": [["Sr", "2g", 0, 0.5, 0.2496], ["Ir", "1a", 0, 0, 0], ["Ir", "2g", 0, 0.5, 0.6249], ["Ag", "1b", 0.5, 0.5, 0], ["Sn", "1c", 0.5, 0.5, 0.5], ["Sn", "1d", 0, 0, 0.5], ["Sn", "2g", 0, 0.5, 0.8688]]}}, "values": {"formation_energy_eV_per_atom": -0.46, "energy_above_hull_meV_per_atom": 45, "cohesive_energy_eV_per_atom": 4.55, "band_gap_eV": 0.0, "states_at_fermi_level_per_eV_per_atom": 0.59, "unenhanced_sommerfeld_coefficient_mJ_per_K2_per_mol_of_atoms": 1.38, "density_g_per_cm3": 9.64, "volume_Å3_per_atom": 22.98, "magnetic_order": "none", "formation_energy_with_spin_orbit_eV_per_atom": -0.449, "band_gap_with_spin_orbit_eV": 0.0, "states_at_fermi_level_with_spin_orbit_per_eV_per_atom": 0.58, "dimensions_of_bonding": 3, "is_polar": false, "nearest_neighbours_Å": {"Ir–Sn": 2.61, "Ag–Sn": 2.71, "Sr–Sn": 3.51}, "neighbours": {"Sr": "8 Sn (4 at 3.51 and 4 at 3.55 Å), 6 Ir (4 at 3.53 and 2 at 3.55 Å) and 2 Ag at 3.55 Å [1 more Sn at 4.10 Å]", "Ir1": "4 Sn at 2.71 Å, 4 Ag at 3.27 Å and 4 Sr at 3.55 Å", "Ir2": "5 Sn (1 at 2.61 and 4 at 2.68 Å) and 4 Sr at 3.53 Å", "Ag": "4 Sn at 2.71 Å, 4 Ir at 3.27 Å and 4 Sr at 3.55 Å", "Sn1 and Sn2": "4 Ir at 2.68 Å, 4 Sn at 3.27 Å and 4 Sr at 3.55 Å [distorted cuboctahedron]", "Sn3": "3 Ir (1 at 2.61 and 2 at 2.71 Å), 2 Ag at 2.71 Å and 4 Sr at 3.51 Å [1 more Sr at 4.10 Å]"}, "lowest_mixture_of_other_formulas": [{"formula": "SrIr2Sn2", "space_group": "P4/nmm", "share_of_atoms": 0.5, "formation_energy_eV_per_atom": -0.524, "structure_is_from": "OQMD"}, {"formula": "SrIrSn2", "space_group": "Cmcm", "share_of_atoms": 0.4, "formation_energy_eV_per_atom": -0.606, "structure_is_by_analogy": true}, {"formula": "Ag", "share_of_atoms": 0.1}], "energy_above_that_mixture_meV_per_atom": 45}, "notes_on_the_results": {"notes": ["No lower state came from starting with parallel or opposed spins."]}, "run_times": {"relaxation_and_ground_state": ["The learned potential PET-MAD, first guess at the structure, which DFT may not use (10 atoms): 10 s on 4 vCPUs (Intel Xeon).", "Our DFT code, r²SCAN single point, 6 runs (10 atoms): from 13 s (144 k-points, light settings) to 28 s (144 k-points, spin-polarised, light settings) on 4 vCPUs (AMD EPYC), summing to 2.4 min.", "Our DFT code, r²SCAN single point, 3 runs (20 atoms, 72 k-points, spin-polarised, light settings): 21 to 27 s each on 16 vCPUs (AMD EPYC), summing to 71 s.", "Our DFT code, r²SCAN relaxation, 2 runs (10 atoms, 5 steps): 15 s (192 k-points) and 21 s (384 k-points) on 16 vCPUs (AMD EPYC).", "Our DFT code, r²SCAN single point with band energies (10 atoms, 196 k-points, bands at 111 k-points): 20 s on 16 vCPUs (AMD EPYC).", "Our DFT code, r²SCAN single point with density of states (10 atoms, 147 k-points, 1,176-point k-mesh for the density of states): 19 s on 16 vCPUs (AMD EPYC).", "Our DFT code, r²SCAN+SOC single point with density of states (10 atoms, 147 k-points, 1,176-point k-mesh for the density of states): 62 s on 16 vCPUs (AMD EPYC).", "Together these used 66 vCPU-minutes."]}}